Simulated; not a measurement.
{"formula": "KZr2(AsO4)3", "space_group": "R-3c", "property": "large polarons", "method": {"name": "r²SCAN, by Fröhlich's model and Feynman's solution of it, from the band masses, the Born charges and the vibrations at Γ", "program": "dft", "known_error": "In our tests on six simple semiconductors and halides, the electrons' coupling lay within 20% of the value that follows from measurements in five (listed by Devreese, arXiv:cond-mat/0004497) and was half of it in CuCl (whose measured phonon we took from memory), and holes, edges of d or f bands and compounds of Pb, Bi or Po weren't tested."}, "notes": ["Spin–orbit coupling is left out. Where an edge is made of the levels of As, other than s levels, it can change that carrier's mass severalfold, and the other values change with the mass.", "Masses are in electron masses, at the polar phonons' energy from each band edge, and α is the Fröhlich coupling. The model leaves out short-range forces, which can trap a carrier whatever its α.", "Here k is in the reciprocal vectors of the cell that is given.", "The remaining notes are on the crystal's structure and ground state.", "The gap in r²SCAN is typically 20 to 30% too narrow, by our tests."], "caution": "Some of these results are doubtful; see the notes after them.", "values": {"electron_frohlich_coupling": 7.8, "electron_polaron_binding_meV": null, "electron_polaron_mass_m_e": null, "hole_frohlich_coupling": 5.58, "hole_polaron_binding_meV": null, "hole_polaron_mass_m_e": null, "mean_longitudinal_polar_phonon_meV": 65}, "structure": {"cell": {"a": 9.134, "c": 24.494}, "sites": [["K", "6b", 0, 0, 0], ["Zr", "12c", 0, 0, 0.1471], ["As", "18e", 0.2849, 0, 0.25], ["O", "36f", 0.0279, 0.191, 0.9063], ["O", "36f", 0.0411, 0.2038, 0.1946]], "relaxed_in": "r²SCAN", "starting_structure": "a calculated one from the Materials Project"}, "ground_state": {"method": "r²SCAN", "program": "dft", "energy_above_hull_meV_per_atom": 0, "magnetic_order": "none"}, "notes_on_the_results": {"notes": ["ε∞ is 2.99 and ε₀ is 10.3, and 1/ε∞ − 1/ε₀, as a mean over directions, is 0.237. The longitudinal polar modes that screen most lie between 44 and 120 meV.", "Electrons, at a point near k = (0.11, 0.17, 0.11): the conductivity mass is 4.2, and α uses ⟨√m⟩² = 4.7. Summed over the polar modes, α is 7.80, and with a mean phonon of 65 meV the length √(ħ/2mω) is 3.6 Å. The polaron is bound by 607 meV, and its mass is 180. The polaron's binding and mass count as no value, since so strongly coupled a carrier may well trap itself and hop, which a large polaron's model doesn't describe.", "Holes, at Γ: the conductivity mass is 2.2, and α uses ⟨√m⟩² = 2.4. Summed over the polar modes, α is 5.58, and with a mean phonon of 65 meV the length √(ħ/2mω) is 4.9 Å. The polaron is bound by 403 meV, and its mass is 19. With the band's anisotropy, the coupling is taken to add to the polaron's mass as α = 6.33 would in a round band. By direction and band, the masses run from about 1.6 to 5.9 or more, so one mass stands for them only roughly. The polaron's binding and mass count as no value, since so strongly coupled a carrier may well trap itself and hop, which a large polaron's model doesn't describe.", "The lowest vibration at Γ, at 22 cm⁻¹, is too near zero to tell whether the crystal would distort."]}, "run_times": {"this_property": ["r²SCAN DFPT Γ-point phonons, permittivity and Born charges with their ground state (36 atoms, 16 k-points, further k-points of its own for the field's response): 77 s on 16 vCPUs (AMD EPYC).", "r²SCAN single point with band energies, 2 runs (36 atoms, 16 k-points): 41 s (bands at 56 k-points) and 2.2 min (bands at 393 k-points) on 16 vCPUs (Intel Xeon).", "r²SCAN single point with band energies (36 atoms, 16 k-points, bands at 1 k-point): 33 s on 4 vCPUs (Intel Xeon).", "Together these used 69 vCPU-minutes."]}}